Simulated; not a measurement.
{"formula": "CuSbOS", "space_group": "P4/nmm", "property": "spin–orbit splittings at the band edges", "method": {"name": "r²SCAN with spin–orbit coupling", "program": "dft", "known_error": "In our tests on 11 semiconductors with no atom heavier than tellurium, r²SCAN's split-off energies were typically 5% under the measured ones (in Carrier and Wei, arXiv:cond-mat/0403409), while its gaps are usually too narrow, and its spin splittings have had only one test against measurement (Sakano et al., arXiv:1205.3005)."}, "notes": ["The bands, and so the gap, were made self-consistent with spin–orbit coupling, with no atom moved.", "The crystal has an inversion, which with time reversal keeps every level twofold, so no band's spins are split.", "Coordinates of k are in the reciprocal axes of the conventional cell.", "The remaining notes are on the crystal's structure and ground state.", "r²SCAN puts Cu's and Ag's filled d levels too high, so such a compound's gap is typically 0.6 to 1.1 eV too narrow, and can close."], "values": {"r²SCAN_gap_without_the_coupling_eV": 0.48, "r²SCAN_gap_with_the_coupling_eV": 0.43, "valence_top_at": "near k = (0.18, 0.18, 0)", "conduction_bottom_at": "Z", "valence_spin_splitting_meV": 0, "valence_spin_splitting_coefficient_α_eV_Å": 0, "conduction_spin_splitting_meV": 0, "conduction_spin_splitting_coefficient_α_eV_Å": 0}, "structure": {"origin_choice": 2, "cell": {"a": 3.757, "c": 8.593}, "sites": [["Cu", "2a", 0.75, 0.25, 0], ["Sb", "2c", 0.25, 0.25, 0.3569], ["O", "2b", 0.75, 0.25, 0.5], ["S", "2c", 0.25, 0.25, 0.8286]], "relaxed_in": "r²SCAN", "starting_structure": "a calculated one from the Open Quantum Materials Database"}, "ground_state": {"method": "r²SCAN", "program": "dft", "energy_above_hull_meV_per_atom": 116, "magnetic_order": "none"}, "notes_on_the_results": {"notes": ["Without the coupling, neither edge is a threefold level that lies clear of the other bands, so no split-off energy is given."]}, "run_times": {"this_property": ["r²SCAN+SOC single point with band energies (8 atoms, 128 k-points, with a search for the band edges over many further k-points): 8 s on 16 vCPUs (AMD EPYC)."]}}